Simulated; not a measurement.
{"series": "on β-Si₃N₄(0001) with 6.0 NH₂ and 6.0 NH per nm²: Hf(NEtMe)₄ loses one NEtMe after another, the first as it arrives from the gas", "what_changes": "the number of ligands already lost", "about": "These values are gathered from the members' own records, and the series may have further members that aren't given here. A pair of members is compared in the methods that have both. The methods disagree on it if two put it in opposite orders, each by more than any stated margin, and it's otherwise too close to tell if one is within that margin. Signs are counted likewise. A percentage is null where the mean size is within the margin. Agreement between methods doesn't show that they're right.", "quantities": [{"quantity": "the barrier from the lowest earlier minimum on the surface to the saddle, in eV", "methods_and_checks": ["Plane-wave PAW DFT on slabs in the DFT code, with no zero-point terms. A learned potential proposed the structures, r²SCAN+rVV10 converged them, and any other method is a single point on those. This sort of step missed our check against measurements. Against 4 measured apparent activation energies, of silanes with silica's OH and of water with Al–CH₃, with zero-point terms added, r²SCAN+rVV10 was off by 0.27 eV on average (31% of their mean size), and too low in 2. On the same structures the error was 0.26 eV (30%) in HSE06-D3(BJ), 0.28 eV (33%) in rev-vdW-DF2, 0.48 eV (56%) in RPBE. Of 5 differences over 0.3 eV between those cases, r²SCAN+rVV10 had the right sign in 3, and was off by 0.45 eV (55%) on average. One reference was measured in supercritical CO₂, and one is our slope through two measured rates. No barrier of a metal precursor, or on a nitride, was checked. As a rough test of energies, one molecule's ligand exchanges in r²SCAN+rVV10 released this share of a whole cycle's measured heat, which includes the film's condensation: 72% for Al₂O₃. RPBE has no dispersion term, so can put a state that dispersion binds, as it does a large adsorbed molecule, far too high. The methods' agreement is therefore also counted without it."], "members": [{"member": "0", "note": "Its own record lists a doubt.", "r²SCAN+rVV10": 0.87, "HSE06-D3(BJ)": 0.87, "rev-vdW-DF2": 0.97, "RPBE": 1.76, "ωB97M-V": 0.92}, {"member": "1", "r²SCAN+rVV10": 0.63, "HSE06-D3(BJ)": 0.62, "rev-vdW-DF2": 0.63, "RPBE": 0.94, "ωB97M-V": 0.7}], "agreement": {"margin": 0.03, "all methods but RPBE": {"on_each_member's_sign": {"agree": 2, "disagree": 0}, "on_each_pair's_order": {"agree": 1, "disagree": 0}}, "all methods": {"on_each_member's_sign": {"agree": 2, "disagree": 0}, "on_each_pair's_order": {"agree": 1, "disagree": 0}}, "HSE06-D3(BJ) against r²SCAN+rVV10": {"on_each_member's_sign": {"agree": 2, "disagree": 0}, "on_each_pair's_order": {"agree": 1, "disagree": 0}, "mean_difference": -0.005, "mean_absolute_difference_as_percent_of_the_mean_size": 0.7, "mean_absolute_difference_in_changes_between_members_as_percent_of_their_mean_size": 4.2}, "rev-vdW-DF2 against r²SCAN+rVV10": {"on_each_member's_sign": {"agree": 2, "disagree": 0}, "on_each_pair's_order": {"agree": 1, "disagree": 0}, "mean_difference": 0.05, "mean_absolute_difference_as_percent_of_the_mean_size": 6.7, "mean_absolute_difference_in_changes_between_members_as_percent_of_their_mean_size": 41.7}, "ωB97M-V against r²SCAN+rVV10": {"on_each_member's_sign": {"agree": 2, "disagree": 0}, "on_each_pair's_order": {"agree": 1, "disagree": 0}, "mean_difference": 0.06, "mean_absolute_difference_as_percent_of_the_mean_size": 8.0, "mean_absolute_difference_in_changes_between_members_as_percent_of_their_mean_size": 8.3}, "RPBE against r²SCAN+rVV10": {"on_each_member's_sign": {"agree": 2, "disagree": 0}, "on_each_pair's_order": {"agree": 1, "disagree": 0}, "mean_difference": 0.6, "mean_absolute_difference_as_percent_of_the_mean_size": 80.0, "mean_absolute_difference_in_changes_between_members_as_percent_of_their_mean_size": 241.7}}}, {"quantity": "the largest rise on the whole way from the reactants to the products, any desorption included, in eV", "methods_and_checks": ["Plane-wave PAW DFT on slabs in the DFT code, with no zero-point terms. A learned potential proposed the structures, r²SCAN+rVV10 converged them, and any other method is a single point on those. This sort of step missed our check against measurements. Against 4 measured apparent activation energies, of silanes with silica's OH and of water with Al–CH₃, with zero-point terms added, r²SCAN+rVV10 was off by 0.27 eV on average (31% of their mean size), and too low in 2. On the same structures the error was 0.26 eV (30%) in HSE06-D3(BJ), 0.28 eV (33%) in rev-vdW-DF2, 0.48 eV (56%) in RPBE. Of 5 differences over 0.3 eV between those cases, r²SCAN+rVV10 had the right sign in 3, and was off by 0.45 eV (55%) on average. One reference was measured in supercritical CO₂, and one is our slope through two measured rates. No barrier of a metal precursor, or on a nitride, was checked. As a rough test of energies, one molecule's ligand exchanges in r²SCAN+rVV10 released this share of a whole cycle's measured heat, which includes the film's condensation: 72% for Al₂O₃. RPBE has no dispersion term, so can put a state that dispersion binds, as it does a large adsorbed molecule, far too high. The methods' agreement is therefore also counted without it."], "members": [{"member": "0", "note": "Its own record lists a doubt.", "r²SCAN+rVV10": 0.87, "HSE06-D3(BJ)": 0.87, "rev-vdW-DF2": 0.97, "RPBE": 2.4, "ωB97M-V": 0.92}, {"member": "1", "r²SCAN+rVV10": 0.63, "HSE06-D3(BJ)": 0.62, "rev-vdW-DF2": 0.63, "RPBE": 0.94, "ωB97M-V": 0.7}], "agreement": {"margin": 0.03, "all methods but RPBE": {"on_each_member's_sign": {"agree": 2, "disagree": 0}, "on_each_pair's_order": {"agree": 1, "disagree": 0}}, "all methods": {"on_each_member's_sign": {"agree": 2, "disagree": 0}, "on_each_pair's_order": {"agree": 1, "disagree": 0}}, "HSE06-D3(BJ) against r²SCAN+rVV10": {"on_each_member's_sign": {"agree": 2, "disagree": 0}, "on_each_pair's_order": {"agree": 1, "disagree": 0}, "mean_difference": -0.005, "mean_absolute_difference_as_percent_of_the_mean_size": 0.7, "mean_absolute_difference_in_changes_between_members_as_percent_of_their_mean_size": 4.2}, "rev-vdW-DF2 against r²SCAN+rVV10": {"on_each_member's_sign": {"agree": 2, "disagree": 0}, "on_each_pair's_order": {"agree": 1, "disagree": 0}, "mean_difference": 0.05, "mean_absolute_difference_as_percent_of_the_mean_size": 6.7, "mean_absolute_difference_in_changes_between_members_as_percent_of_their_mean_size": 41.7}, "ωB97M-V against r²SCAN+rVV10": {"on_each_member's_sign": {"agree": 2, "disagree": 0}, "on_each_pair's_order": {"agree": 1, "disagree": 0}, "mean_difference": 0.06, "mean_absolute_difference_as_percent_of_the_mean_size": 8.0, "mean_absolute_difference_in_changes_between_members_as_percent_of_their_mean_size": 8.3}, "RPBE against r²SCAN+rVV10": {"on_each_member's_sign": {"agree": 2, "disagree": 0}, "on_each_pair's_order": {"agree": 1, "disagree": 0}, "mean_difference": 0.92, "mean_absolute_difference_as_percent_of_the_mean_size": 122.7, "mean_absolute_difference_in_changes_between_members_as_percent_of_their_mean_size": 508.3}}}, {"quantity": "the reaction energy, in eV", "methods_and_checks": ["Plane-wave PAW DFT on slabs in the DFT code, with no zero-point terms. A learned potential proposed the structures, r²SCAN+rVV10 converged them, and any other method is a single point on those. This sort of step missed our check against measurements. Against 4 measured apparent activation energies, of silanes with silica's OH and of water with Al–CH₃, with zero-point terms added, r²SCAN+rVV10 was off by 0.27 eV on average (31% of their mean size), and too low in 2. On the same structures the error was 0.26 eV (30%) in HSE06-D3(BJ), 0.28 eV (33%) in rev-vdW-DF2, 0.48 eV (56%) in RPBE. Of 5 differences over 0.3 eV between those cases, r²SCAN+rVV10 had the right sign in 3, and was off by 0.45 eV (55%) on average. One reference was measured in supercritical CO₂, and one is our slope through two measured rates. No barrier of a metal precursor, or on a nitride, was checked. As a rough test of energies, one molecule's ligand exchanges in r²SCAN+rVV10 released this share of a whole cycle's measured heat, which includes the film's condensation: 72% for Al₂O₃. RPBE has no dispersion term, so can put a state that dispersion binds, as it does a large adsorbed molecule, far too high. The methods' agreement is therefore also counted without it."], "members": [{"member": "0", "note": "Its own record lists a doubt. In RPBE another of its products lies lower.", "r²SCAN+rVV10": -0.71, "HSE06-D3(BJ)": -0.83, "rev-vdW-DF2": -0.52, "RPBE": 0.72, "ωB97M-V": -0.87}, {"member": "1", "r²SCAN+rVV10": 0.34, "HSE06-D3(BJ)": 0.24, "rev-vdW-DF2": 0.24, "RPBE": -0.72, "ωB97M-V": 0.37}], "agreement": {"margin": 0.03, "all methods but RPBE": {"on_each_member's_sign": {"agree": 2, "disagree": 0}, "on_each_pair's_order": {"agree": 1, "disagree": 0}}, "all methods": {"on_each_member's_sign": {"agree": 0, "disagree": 2}, "on_each_pair's_order": {"agree": 0, "disagree": 1}}, "HSE06-D3(BJ) against r²SCAN+rVV10": {"on_each_member's_sign": {"agree": 2, "disagree": 0}, "on_each_pair's_order": {"agree": 1, "disagree": 0}, "mean_difference": -0.11, "mean_absolute_difference_as_percent_of_the_mean_size": 21.0, "mean_absolute_difference_in_changes_between_members_as_percent_of_their_mean_size": 1.9}, "rev-vdW-DF2 against r²SCAN+rVV10": {"on_each_member's_sign": {"agree": 2, "disagree": 0}, "on_each_pair's_order": {"agree": 1, "disagree": 0}, "mean_difference": 0.045, "mean_absolute_difference_as_percent_of_the_mean_size": 27.6, "mean_absolute_difference_in_changes_between_members_as_percent_of_their_mean_size": 27.6}, "ωB97M-V against r²SCAN+rVV10": {"on_each_member's_sign": {"agree": 2, "disagree": 0}, "on_each_pair's_order": {"agree": 1, "disagree": 0}, "mean_difference": -0.065, "mean_absolute_difference_as_percent_of_the_mean_size": 18.1, "mean_absolute_difference_in_changes_between_members_as_percent_of_their_mean_size": 18.1}, "RPBE against r²SCAN+rVV10": {"on_each_member's_sign": {"agree": 0, "disagree": 2}, "on_each_pair's_order": {"agree": 0, "disagree": 1}, "mean_difference": 0.185, "mean_absolute_difference_as_percent_of_the_mean_size": 237.1, "mean_absolute_difference_in_changes_between_members_as_percent_of_their_mean_size": 237.1}}}]}